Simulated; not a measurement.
{"formula": "NiPdTe3", "space_group": "Cmc2_1", "property": "orbital make-up of the electronic states", "method": {"name": "r²SCAN, with Löwdin's projections of the states", "program": "our DFT code", "known_error": "In our tests on 61 crystals, our DFT code and VASP agreed within 0.05 eV on a centre and 1 point on a share nine times in ten, but another choice of orbitals often changes a share by 10 to 60% of itself, and typically moves a centre by 0.1 eV, or by 0.3 for an early metal's d and 0.7 for a metal's p."}, "notes": ["Our DFT code projects the states on free atoms' orbitals, made orthogonal by Löwdin's method, and our own script averages over energy, so counts and shares are approximate.", "A shell's centre is the mean energy of the middle 80% of its filled states, over all its element's atoms, and its marks are the means around their 10% and 90% points. Its count includes its share of the bonds, so a formally empty shell has one too.", "Energies are from the Fermi level, and states are counted down to −12 eV, or −17 for Te 5s and Te 5p. A shell may have gaps between its marks, so its centre is a mean and needn't be a level. Weight in a distant band can pull a mark far out, and the centre too.", "Densities of states are of both spins, and are converged to about 5%, except beside narrow peaks and in dips. Those at the Fermi level are averaged over about 0.1 eV, so beside a steep edge they take in its tail.", "The rest of the states lies in shells that aren't named, such as most elements' outer s, or in no orbital, as between the atoms. Most metals' empty p shells aren't projected on, so their neighbours' counts and shares take in part of that weight.", "These states are calculated without spin–orbit coupling, which would split Te 5p."], "structure": {"cell": {"a": 3.958, "b": 20.656, "c": 5.528}, "sites": [["Ni", "4a", 0, 0.1743, 0], ["Pd", "4a", 0, 0.4843, 0.0062], ["Te", "4a", 0, 0.0589, 0.8009], ["Te", "4a", 0, 0.2866, 0.2195], ["Te", "4a", 0, 0.3696, 0.7663]], "relaxed_in": "r²SCAN", "starting_structure": "a calculated one from the Alexandria database"}, "values": {"filled_shells": {"Ni 3d": {"electrons_per_atom": 8.8, "centre_eV": -2.31, "lower_mark_eV": -3.8, "upper_mark_eV": -1.0}, "Pd 4d": {"electrons_per_atom": 9.2, "centre_eV": -3.39, "lower_mark_eV": -5.3, "upper_mark_eV": -1.6}, "Te 5s": {"electrons_per_atom": 1.9, "centre_eV": -12.0, "lower_mark_eV": -13.3, "upper_mark_eV": -7.0}, "Te 5p": {"electrons_per_atom": 4.2, "centre_eV": -3.89, "lower_mark_eV": -6.2, "upper_mark_eV": -1.0}}, "states_at_the_fermi_level_per_eV_per_atom": 0.52, "mean_states_per_eV_per_atom_in_ranges_from_the_fermi_level": {"−1.5 to 0 eV": 0.54, "−0.3 to 0 eV": 0.54, "0 to 0.3 eV": 0.64, "0 to 1.5 eV": 0.66}, "shares_at_the_fermi_level_percent": {"Te 5p": 54, "Ni 3d": 25, "Pd 4d": 13, "Te 5s": 4, "the rest": 4}, "states_at_the_fermi_level_per_eV_per_atom_of_its_element": {"Ni 3d": 0.65, "Pd 4d": 0.32, "Te 5s": 0.034, "Te 5p": 0.47}}, "ground_state": {"method": "r²SCAN", "program": "our DFT code", "energy_above_hull_meV_per_atom": 46, "magnetic_order": "none"}, "notes_on_the_results": {"notes": ["Within 1.5 eV of the Fermi level the density of states, per eV and atom and averaged over about 0.1 eV, is highest (0.77) at the upper end of that range. Within 1.5 eV of the Fermi level it is lowest (0.39) at −0.95 eV."]}, "run_times": {"this_property": ["Our DFT code, r²SCAN single point with density of states (10 atoms, 567 k-points, 3,468-point k-mesh for the density of states): 2.0 min on 16 vCPUs (AMD EPYC)."]}}